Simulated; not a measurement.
{"formula": "Ti6Nb5Pt", "space_group": "Immm", "property": "orbital make-up of the electronic states", "method": {"name": "r²SCAN, with Löwdin's projections of the states", "program": "our DFT code", "known_error": "In our tests on 61 crystals, our DFT code and VASP agreed within 0.05 eV on a centre and 1 point on a share nine times in ten, but another choice of orbitals often changes a share by 10 to 60% of itself, and typically moves a centre by 0.1 eV, or by 0.3 for an early metal's d and 0.7 for a metal's p."}, "notes": ["Our DFT code projects the states on free atoms' orbitals, made orthogonal by Löwdin's method, and our own script averages over energy, so counts and shares are approximate.", "A shell's centre is the mean energy of the middle 80% of its filled states, over all its element's atoms, and its marks are the means around their 10% and 90% points. Its count includes its share of the bonds, so a formally empty shell has one too.", "Energies are from the Fermi level, and states are counted down to −12 eV, or −17 for Ti 3d and Nb 4d. A shell may have gaps between its marks, so its centre is a mean and needn't be a level. Weight in a distant band can pull a mark far out, and the centre too.", "Densities of states are of both spins, and are converged to about 5%, except beside narrow peaks and in dips. Those at the Fermi level are averaged over about 0.1 eV, so beside a steep edge they take in its tail.", "The rest of the states lies in shells that aren't named, such as most elements' outer s, or in no orbital, as between the atoms. Most metals' empty p shells aren't projected on, so their neighbours' counts and shares take in part of that weight.", "These states are calculated without spin–orbit coupling, which would split Pt 5d."], "values": {"filled_shells": {"Ti 3d": {"electrons_per_atom": 2.8, "centre_eV": -1.35, "lower_mark_eV": -3.4, "upper_mark_eV": -0.2}, "Nb 4d": {"electrons_per_atom": 4.5, "centre_eV": -1.56, "lower_mark_eV": -3.2, "upper_mark_eV": -0.3}, "Pt 5d": {"electrons_per_atom": 8.8, "centre_eV": -4.26, "lower_mark_eV": -4.6, "upper_mark_eV": -2.7}}, "states_at_the_fermi_level_per_eV_per_atom": 1.45, "mean_states_per_eV_per_atom_in_ranges_from_the_fermi_level": {"−1.5 to 0 eV": 1.33, "−0.3 to 0 eV": 1.53, "0 to 0.3 eV": 1.32, "0 to 1.5 eV": 0.96}, "shares_at_the_fermi_level_percent": {"Ti 3d": 48, "Nb 4d": 37, "Pt 5d": 1, "the rest": 14}, "states_at_the_fermi_level_per_eV_per_atom_of_its_element": {"Ti 3d": 1.4, "Nb 4d": 1.27, "Pt 5d": 0.19}}, "structure": {"cell": {"a": 4.565, "b": 6.595, "c": 13.499}, "sites": [["Ti", "4g", 0, 0.2662, 0], ["Ti", "8l", 0, 0.2421, 0.3362], ["Nb", "2b", 0, 0.5, 0.5], ["Nb", "4i", 0, 0, 0.1586], ["Nb", "4j", 0.5, 0, 0.3252], ["Pt", "2c", 0.5, 0.5, 0]], "relaxed_in": "r²SCAN", "starting_structure": "a calculated one from the Alexandria database"}, "ground_state": {"method": "r²SCAN", "program": "our DFT code", "energy_above_hull_meV_per_atom": 90, "magnetic_order": "none"}, "notes_on_the_results": {"notes": ["Within 1.5 eV of the Fermi level the density of states, per eV and atom and averaged over about 0.1 eV, is highest (1.66) at −0.50 eV. It stays above half of that from −2.12 to +0.62 eV, which reaches beyond those 1.5 eV. Within 1.5 eV of the Fermi level it is lowest (0.56) at +0.80 eV."]}, "run_times": {"this_property": ["Our DFT code, r²SCAN single point with density of states (12 atoms, 8×8×8 k-mesh, 15×15×15 k-mesh for the density of states): 2.5 min on 16 vCPUs (Intel Xeon)."]}}